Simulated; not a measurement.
{"formula": "LaY3O6", "space_group": "C2", "property": "Seebeck coefficient against doping and temperature", "of": {"carriers": "holes"}, "method": {"name": "Boltzmann equation at a constant relaxation time, on r²SCAN's bands with spin–orbit coupling", "program": "The DFT code and BoltzTraP2 26.3.1", "known_error": "In our only tests with gaps over 1 eV in r²SCAN, on three oxides and TiCoSb, whose gaps reach 2.2 eV, it fell short of all 14 measured coefficients, typically by a third."}, "notes": ["BoltzTraP2 interpolated the bands from 126 k-points that symmetry leaves distinct, and misses further points near the edges by about 2 meV.", "Each mass is that of one parabolic band with as many holes and the same conductivity or Seebeck coefficient.", "The values without an axis are for grains of all orientations side by side. In so low a symmetry the axes are the conductivity's principal ones, which are found anew at each doping and temperature.", "While one sign of carrier conducts, the coefficient depends on how the relaxation time changes with energy, and not on its length. The second set of values has scattering in proportion to the density of states, which in doped crystals missed measurements by more, nearly always falling short, and sometimes had the wrong sign.", "Doping only moves the Fermi level in the static crystal's bands, which is crude at 10²¹ per cm³. Phonon drag and polarons are left out, and whether the crystal can be so doped or so heated isn't calculated.", "The remaining notes are on the crystal's structure and ground state.", "The gap in r²SCAN is typically 20 to 30% too narrow, by our tests."], "caution": "Some of these results are doubtful; see the notes after them.", "values": {"net_doping_per_cm3": [1e+18, 1e+19, 1e+20, 1e+21], "seebeck_coefficient_microvolt_per_K": {"300 K": [696, 498, 300, 111], "600 K": [767, 569, 371, 177], "900 K": [811, 613, 415, 219]}, "seebeck_coefficient_with_scattering_by_density_of_states_microvolt_per_K": {"300 K": [645, 447, 253, 76], "600 K": [726, 528, 330, 137], "900 K": [773, 574, 376, 180]}, "seebeck_coefficient_by_axis_microvolt_per_K": {"best conducting": {"300 K": [698, 500, 303, 109], "600 K": [759, 560, 362, 165], "900 K": [797, 599, 400, 203]}, "second": {"300 K": [678, 480, 283, 122], "600 K": [786, 587, 390, 197], "900 K": [830, 632, 434, 237]}, "third": {"300 K": [710, 512, 314, 102], "600 K": [765, 566, 369, 180], "900 K": [818, 620, 422, 229]}}, "conductivity_over_relaxation_time_1e18_per_ohm_m_s": {"300 K": [0.0048, 0.048, 0.47, 3.7], "600 K": [0.003, 0.029, 0.29, 2.5], "900 K": [0.0021, 0.021, 0.2, 1.9]}, "conductivity_over_relaxation_time_by_axis_1e18_per_ohm_m_s": {"best conducting": {"300 K": [0.0074, 0.074, 0.73, 5.9], "600 K": [0.0045, 0.045, 0.44, 3.8], "900 K": [0.003, 0.03, 0.29, 2.6]}, "second": {"300 K": [0.0038, 0.037, 0.36, 2.7], "600 K": [0.0022, 0.022, 0.22, 2.0], "900 K": [0.0017, 0.017, 0.17, 1.6]}, "third": {"300 K": [0.0032, 0.032, 0.31, 2.5], "600 K": [0.0021, 0.021, 0.21, 1.8], "900 K": [0.0015, 0.015, 0.15, 1.4]}}, "fermi_level_below_the_valence_band_top_eV": {"300 K": [-0.15, -0.09, -0.03, 0.05], "600 K": [-0.37, -0.25, -0.13, 0.0], "900 K": [-0.6, -0.42, -0.24, -0.05]}, "conductivity_mass_in_electron_masses": {"300 K": [5.9, 5.9, 6.0, 7.6], "600 K": [9.5, 9.6, 9.7, 11], "900 K": [14, 14, 14, 15]}, "seebeck_mass_in_electron_masses": {"300 K": [4.8, 4.8, 4.7, 4.1], "600 K": [4.2, 4.2, 4.1, 3.9], "900 K": [3.9, 3.9, 3.9, 3.8]}, "highest_power_factor_over_relaxation_time_1e10_W_per_m_K2_s": {"300 K": 5.8, "600 K": 7.9, "900 K": 8.9}, "doping_at_that_power_factor_per_cm3": {"300 K": 4e+20, "600 K": 9e+20, "900 K": 1e+21}, "seebeck_coefficient_at_that_power_factor_microvolt_per_K": {"300 K": 184, "600 K": 189, "900 K": 219}, "gap_of_these_bands_eV": 4.14}, "structure": {"cell": {"a": 15.293, "b": 10.789, "c": 10.785, "beta": 134.85}, "sites": [["La", "2a", 0, 0, 0], ["La", "2a", 0, 0.4939, 0], ["La", "4c", 0.03, 0.7764, 0.2831], ["Y", "2b", 0, 0.0609, 0.5], ["Y", "2b", 0, 0.5543, 0.5], ["Y", "4c", 0.0344, 0.2758, 0.7812], ["Y", "4c", 0.2415, 0.2789, 0.7386], ["Y", "4c", 0.2485, 0.5261, 0.9667], ["Y", "4c", 0.2487, 0.0262, 0.5339], ["Y", "4c", 0.2497, 0.2742, 0.249], ["O", "4c", 0.1056, 0.4049, 0.7045], ["O", "4c", 0.114, 0.1517, 0.0087], ["O", "4c", 0.1152, 0.1755, 0.4747], ["O", "4c", 0.1156, 0.9096, 0.5266], ["O", "4c", 0.1232, 0.3699, 0.2684], ["O", "4c", 0.1227, 0.6482, 0.2189], ["O", "4c", 0.123, 0.6698, 0.7568], ["O", "4c", 0.1317, 0.8761, 0.993], ["O", "4c", 0.1519, 0.1361, 0.7811], ["O", "4c", 0.1534, 0.6302, 0.5256], ["O", "4c", 0.1565, 0.4112, 0.0219], ["O", "4c", 0.1591, 0.9171, 0.2917]], "relaxed_in": "r²SCAN", "starting_structure": "a guess, made by putting other elements into another crystal's structure, and relaxing or resizing it with learned potentials"}, "ground_state": {"method": "r²SCAN", "program": "dft", "energy_above_hull_meV_per_atom": 22, "magnetic_order": "none"}, "notes_on_the_results": {"notes": ["The holes are so heavy that they may hop rather than move in bands, which the calculation assumes.", "The bands have a gap of 4.14 eV, against a gap of 4.17 eV without spin–orbit coupling. r²SCAN puts empty f bands too low and filled ones too high, so these results would be unreliable if the narrow f bands of La lay near a band edge, which this calculation doesn't tell.", "Within 0.3 eV of their top, the valence bands have maxima at the zone-boundary point k = (1, 0, −0.5) (one valley), at a point near k = (0.02, 0.77, 0.12) (one valley, in one spin–orbit branch, 0.08 eV lower), at the zone-boundary point k = (1, 0, 0) (one valley, 0.12 eV lower), at the zone-boundary point k = (1, 0, 0) (one valley, in one spin–orbit branch, 0.17 eV lower) and further off at other points. Here k is in the reciprocal axes of the conventional cell. Valleys with a barrier of under 15 meV between them count as one. Where the coupling parts the spins, a valley that is named for a point may lie beside it.", "The highest power factor is sought among the dopings of 10¹⁷ to 10²¹ per cm³ that give the coefficient the carriers' own sign, and leave the Fermi level within 0.5 eV of the gap. At 900 K it is still rising at one of those limits."]}, "run_times": {"this_property": ["r²SCAN+SOC single point with band energies, 3 runs (40 atoms, 24 k-points): from 1.8 min (bands at 24 k-points) to 5.8 min (bands at 116 k-points) on 16 vCPUs (AMD EPYC), summing to 9.6 min.", "BoltzTraP2, band interpolation and Boltzmann transport (40 atoms, 74 bands, 126 irreducible k-points): 8 s on 4 vCPUs (AMD EPYC).", "BoltzTraP2, band interpolation and search for valleys (40 atoms, 74 bands, 126 irreducible k-points): 2 s on 4 vCPUs (AMD EPYC).", "Together these used 2.6 vCPU-hours."]}}